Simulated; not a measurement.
{"formula": "RbK2CrF6", "space_group": "P2_1/c", "property": "magnetic ground state among collinear orders", "method": {"name": "r²SCAN+U (U = 1 eV on Cr)", "program": "dft", "known_error": "On oxides and halides with a U in our tests, it told rightly whether a magnet has a net moment or is an antiferromagnet in 158 of 184, missed measured ordered moments by 0.3 μB on average, and gave an order to 10 of 11 that really have none. Its competing phases and elements may have used any of our builds. Put on one zero, their energies agreed within 0.13 meV per atom in nine of ten, but about one magnetic run in fifty ended in another state."}, "notes": ["The moments are spins alone, and a site's is that within a sphere whose radius is about 0.4 of its atom's shortest bond.", "This is the lowest state found from nine collinear starts.", "In our tests on five chlorides and bromides, the gap in r²SCAN with a U was up to 1.5 eV too narrow. We have tested no fluoride, whose gap may be several eV too narrow."], "caution": "Some of these results are doubtful; see the notes after them.", "values": {"magnetic_order": "ferromagnetic", "kind_of_order_is_decided_in_this_method": false, "net_moment_μB_per_formula_unit": 3.0, "magnetisation_T": 0.2, "site_moments_μB": {"Cr": 2.42}}, "structure": {"cell": {"a": 6.102, "b": 6.455, "c": 10.556, "beta": 124.59}, "sites": [["Rb", "2a", 0, 0, 0], ["K", "4e", 0.2257, 0.0537, 0.7436], ["Cr", "2d", 0.5, 0, 0.5], ["F", "4e", 0.2022, 0.1616, 0.4585], ["F", "4e", 0.2748, 0.7425, 0.9226], ["F", "4e", 0.4091, 0.0633, 0.2978]], "relaxed_in": "r²SCAN+U (U = 1 eV on Cr)", "starting_structure": "a calculated one from the Alexandria database"}, "ground_state": {"method": "r²SCAN+U", "program": "dft", "energy_above_hull_meV_per_atom": 26}, "notes_on_the_results": {"notes": ["The lowest orders that were compared lie within 1 meV per magnetic atom of each other, so in this method the crystal would order only below about 10 K, if at all, unless other pairs of spins couple more strongly.", "The magnetic order is undecided, since the lowest states are too close to rank with confidence. One of them has opposed spins and no net moment, and the values are for another."]}}